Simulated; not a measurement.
{"formula": "GdPdSb2", "space_group": "P4/nmm", "property": "orbital make-up of the electronic states", "method": {"name": "r²SCAN, with Löwdin's projections of the states", "program": "our DFT code", "known_error": "In our tests on 61 crystals, our DFT code and VASP agreed within 0.05 eV on a centre and 1 point on a share nine times in ten, but another choice of orbitals often changes a share by 10 to 60% of itself, and typically moves a centre by 0.1 eV, or by 0.3 for an early metal's d and 0.7 for a metal's p."}, "notes": ["Our DFT code projects the states on free atoms' orbitals, made orthogonal by Löwdin's method, and our own script averages over energy, so counts and shares are approximate.", "A shell's centre is the mean energy of the middle 80% of its filled states, over all its element's atoms, and its marks are the means around their 10% and 90% points. Its count includes its share of the bonds, so a formally empty shell has one too.", "r²SCAN puts Gd's filled 4f states about 3 eV too high, and its empty ones too low.", "Energies are from the Fermi level, and states are counted down to −12 eV, or −17 for Gd 5d, Sb 5s and Sb 5p. A shell may have gaps between its marks, so its centre is a mean and needn't be a level. Weight in a distant band can pull a mark far out, and the centre too.", "Densities of states are of both spins, and are converged to about 5%, except beside narrow peaks and in dips. Those at the Fermi level are averaged over about 0.1 eV, so beside a steep edge they take in its tail.", "The rest of the states lies in shells that aren't named, such as most elements' outer s, or in no orbital, as between the atoms. Most metals' empty p shells aren't projected on, so their neighbours' counts and shares take in part of that weight.", "The d shell of Gd is wide enough to take in part of the neighbours' states, so its weight in the filled states and at the Fermi level can be too high.", "These states are calculated without spin–orbit coupling, which would split Gd 4f and Sb 5p.", "The remaining notes are on the crystal's structure and ground state.", "r²SCAN can choose the wrong magnetic order in a metal."], "structure": {"origin_choice": 2, "cell": {"a": 4.433, "c": 9.72}, "sites": [["Gd", "2c", 0.25, 0.25, 0.2494], ["Pd", "2a", 0.75, 0.25, 0], ["Sb", "2b", 0.75, 0.25, 0.5], ["Sb", "2c", 0.25, 0.25, 0.843]], "relaxed_in": "r²SCAN", "starting_structure": "a calculated one from the Open Quantum Materials Database"}, "values": {"filled_shells": {"Gd 5d": {"electrons_per_atom": 2.2, "centre_eV": -2.73, "lower_mark_eV": null, "upper_mark_eV": -0.4}, "Gd 4f": {"electrons_per_atom": 7.1, "centre_eV": -5.7, "lower_mark_eV": -5.7, "upper_mark_eV": -5.6}, "Pd 4d": {"electrons_per_atom": 9.4, "centre_eV": -3.3, "lower_mark_eV": -4.8, "upper_mark_eV": -1.5}, "Sb 5s": {"electrons_per_atom": 1.6, "centre_eV": -9.57, "lower_mark_eV": -11.0, "upper_mark_eV": -4.6}, "Sb 5p": {"electrons_per_atom": 3.4, "centre_eV": -3.11, "lower_mark_eV": -5.7, "upper_mark_eV": -0.8}}, "states_at_the_fermi_level_per_eV_per_atom": 0.54, "mean_states_per_eV_per_atom_in_ranges_from_the_fermi_level": {"−1.5 to 0 eV": 0.56, "−0.3 to 0 eV": 0.6, "0 to 0.3 eV": 0.58, "0 to 1.5 eV": 1.25}, "shares_at_the_fermi_level_percent": {"Sb 5p": 45, "Gd 5d": 25, "Pd 4d": 19, "Gd 4f": 3, "Sb 5s": 3, "the rest": 4}, "states_at_the_fermi_level_per_eV_per_atom_of_its_element": {"Gd 5d": 0.54, "Gd 4f": 0.067, "Pd 4d": 0.41, "Sb 5s": 0.029, "Sb 5p": 0.49}}, "ground_state": {"method": "r²SCAN", "program": "our DFT code", "energy_above_hull_meV_per_atom": 49, "magnetic_order": "antiferromagnetic"}, "notes_on_the_results": {"notes": ["Part of Gd 5d lies far down, among the s bands, which pull its lower mark down to −8.3 eV, so that isn't given as a value.", "Within 1.5 eV of the Fermi level the density of states, per eV and atom and averaged over about 0.1 eV, is highest (6.67) at +1.45 eV. Within 1.5 eV of the Fermi level it is lowest (0.26) at +0.95 eV."]}, "run_times": {"this_property": ["Our DFT code, r²SCAN single point with density of states (8 atoms, 256 k-points, 1,575-point k-mesh for the density of states, spin-polarised): 83 s on 16 vCPUs (AMD EPYC)."]}}